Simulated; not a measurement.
{"formula": "Mn3Fe", "space_group": "P4/mmm", "property": "magnetic ground state among collinear orders", "method": {"name": "r²SCAN", "program": "dft", "known_error": "On metals of V to Ni other than oxides and halides in our tests, it told rightly whether a magnet has a net moment or is an antiferromagnet in 82 of 96, made strong magnets' net moments 14% too large on average, and gave moments to 13 of 22 that have no magnetic order. Its competing phases and elements may have used any of our builds. Put on one zero, their energies agreed within 0.13 meV per atom in nine of ten, but about one magnetic run in fifty ended in another state."}, "notes": ["The moments are spins alone, and a site's is that within a sphere whose radius is about 0.4 of its atom's shortest bond.", "A label such as Mn2 counts that element's sites, in the structure's order.", "Moments that are too large can reverse the polarisation's sign, as they do in iron.", "r²SCAN puts the magnetic metals Cr, Fe and Co too low in energy beside many of their compounds, so one that has been made can seem unstable, most of all where that element is among its competing phases.", "In our tests r²SCAN made most magnetic metals' net moments too large, a few by over half. A weak moment can be several times too large, and even a large one may not be real.", "r²SCAN's large moments on Mn made several metals' volumes over 5% too large in our tests."], "caution": "Some of these results are doubtful; see the notes after them.", "values": {"magnetic_order": "ferrimagnetic", "kind_of_order_is_decided_in_this_method": true, "net_moment_μB_per_formula_unit": 4.96, "magnetisation_T": 1.1, "site_moments_μB": {"Mn2": 3.28, "Mn1": -3.78, "Fe": 2.37}, "spin_polarisation_at_fermi_level_percent": -76, "list_of_orders": [{"order": "the ground state's order (spins opposed in 2/3 of the Mn–Mn pairs at 2.65 Å, 1/3 of the Fe–Mn pairs at 2.65 Å and none of the Mn–Mn pairs at 3.74 Å)", "energy_meV_per_magnetic_atom": -183}, {"order": "spins opposed in 2/3 of the Mn–Mn pairs at 2.65 Å, 2/3 of the Fe–Mn pairs at 2.65 Å and none of the Mn–Mn pairs at 3.74 Å", "energy_meV_per_magnetic_atom": -127}, {"order": "spins opposed in 2/3 of the Mn–Mn pairs at 2.65 Å, 1/3 of the Fe–Mn pairs at 2.65 Å and 1/3 of the Mn–Mn pairs at 3.74 Å", "energy_meV_per_magnetic_atom": -107}, {"order": "parallel spins", "energy_meV_per_magnetic_atom": 0}, {"order": "Fe opposed to Mn (spins opposed in none of the Mn–Mn pairs at 2.65 Å, all of the Fe–Mn pairs at 2.65 Å and none of the Mn–Mn pairs at 3.74 Å)", "energy_meV_per_magnetic_atom": 106}]}, "structure": {"cell": {"a": 3.827, "c": 3.574}, "sites": [["Mn", "1a", 0, 0, 0], ["Mn", "2e", 0, 0.5, 0.5], ["Fe", "1c", 0.5, 0.5, 0]], "relaxed_in": "r²SCAN", "starting_structure": "a calculated one from the Open Quantum Materials Database"}, "ground_state": {"method": "r²SCAN", "program": "dft", "energy_above_hull_meV_per_atom": 49}, "notes_on_the_results": {"notes": ["By their coarse meshes of k-points, the list's energies can be several meV off.", "The polarisation is averaged over about 0.1 eV, and is negative since it favours the minority spin.", "The crystal's relaxation began in space group Pm-3m with 4 atoms in the primitive cell, and didn't keep that symmetry.", "Spins are opposed in all of the Mn1–Mn2 pairs at 2.62 Å and in all of the Fe–Mn1 pairs at 2.71 Å.", "This is the lowest state found from 19 collinear starts. The list's distances and energies, per Mn or Fe atom, are from rougher runs with fewer k-points, on one structure from earlier in the search, far from the final one. With the two compared states relaxed and with the full k-points, this state lies 156 meV per Mn or Fe atom below parallel spins. The list leaves out further states, from +7.9 up.", "By our own fit to the orders' energies, the Mn–Mn pairs at 2.65 Å favour opposed spins, yet this order has 1/3 of them parallel. So a non-collinear order, which this search leaves out, is likely to be lower."]}}